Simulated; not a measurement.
{"formula": "RbLiHfSe3", "space_group": "Cmcm", "property": "orbital make-up of the electronic states", "method": {"name": "r²SCAN+rVV10, with Löwdin's projections of the states", "program": "our DFT code", "known_error": "In our tests on 61 crystals, our DFT code and VASP agreed within 0.05 eV on a centre and 1 point on a share nine times in ten, but another choice of orbitals often changes a share by 10 to 60% of itself, and typically moves a centre by 0.1 eV, or by 0.3 for an early metal's d and 0.7 for a metal's p."}, "notes": ["Our DFT code projects the states on free atoms' orbitals, made orthogonal by Löwdin's method, and our own script averages over energy, so counts and shares are approximate.", "A shell's centre is the mean energy of the middle 80% of its filled states, over all its element's atoms, and its marks are the means around their 10% and 90% points. Its count includes its share of the bonds, so a formally empty shell has one too.", "Energies are from the valence-band top, and states are counted down to −17 eV. A shell may have gaps between its marks, so its centre is a mean and needn't be a level. Weight in a distant band can pull a mark far out, and the centre too.", "The shares of the highest filled and the lowest empty state are means over any states that are degenerate with them. Those within 0.3 eV can differ, since a flatter band nearby can outweigh that state.", "The rest of the states lies in shells that aren't named, such as most elements' outer s, or in no orbital, as between the atoms. Most metals' empty p shells aren't projected on, so their neighbours' counts and shares take in part of that weight.", "These states are calculated without spin–orbit coupling, which would split Hf 5d, Rb 4p and Se 4p.", "The remaining notes are on the crystal's structure and ground state.", "The gap in r²SCAN+rVV10 is typically 20 to 30% too narrow, by our tests.", "With spin–orbit coupling a gap in r²SCAN+rVV10 is usually too narrow, so it needn't be nearer the real one than the gap without."], "structure": {"cell": {"a": 3.925, "b": 14.808, "c": 10.356}, "sites": [["Rb", "4c", 0, 0.2588, 0.25], ["Li", "4c", 0, 0.5425, 0.25], ["Hf", "4a", 0, 0, 0], ["Se", "4c", 0, 0.9463, 0.25], ["Se", "8f", 0, 0.3788, 0.543]], "relaxed_in": "r²SCAN+rVV10", "starting_structure": "a calculated one, made by putting other elements into a structure from the Materials Project or the Crystallography Open Database and relaxing it with the learned potential PET-OMat"}, "values": {"filled_shells": {"Rb 4p": {"electrons_per_atom": 6.0, "centre_eV": -10.62, "lower_mark_eV": -10.9, "upper_mark_eV": -10.5}, "Hf 5d": {"electrons_per_atom": 2.6, "centre_eV": null, "lower_mark_eV": null, "upper_mark_eV": -1.5}, "Se 4p": {"electrons_per_atom": 4.9, "centre_eV": -2.1, "lower_mark_eV": -3.7, "upper_mark_eV": -0.7}}, "shares_within_0.3_eV_of_the_valence_band_top_percent": {"Se 4p": 95, "Hf 5d": 3, "the rest": 2}, "shares_within_0.3_eV_of_the_conduction_band_bottom_percent": {"Hf 5d": 82, "Se 4p": 9, "the rest": 9}, "shares_of_the_highest_filled_state_percent": {"Se 4p": 99, "the rest": 1}, "shares_of_the_lowest_empty_state_percent": {"Hf 5d": 95, "the rest": 5}}, "ground_state": {"method": "r²SCAN+rVV10", "program": "our DFT code", "energy_above_hull_meV_per_atom": 0, "magnetic_order": "none"}, "notes_on_the_results": {"notes": ["Part of Hf 5d lies far down, among the s bands, which pull its lower mark down to −10.1 eV, and can pull its centre too, which comes out at −3.22 eV, so neither is given as a value.", "The highest energy at which Rb 4p holds most of the states is −10.45 eV, and the next band begins 5.75 eV above that."]}, "run_times": {"this_property": ["Our DFT code, r²SCAN+rVV10 single point with density of states (12 atoms, 147 k-points, 1,350-point k-mesh for the density of states): 37 s on 16 vCPUs (AMD EPYC)."]}}